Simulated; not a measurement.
{"formula": "InSbS3", "space_group": "Pnma", "property": "point defect", "of": {"defect": "S on In's site"}, "method": {"name": "r²SCAN+rVV10 supercell at one k-point, searched from several starting structures in PBEsol, corrected for its size, and set against HSE06's band edges, with the energies of the states that are stable or nearly so from a larger supercell of 120 atoms", "program": "VASP 6.6.1, with our DFT code for the band edges and the permittivity, and pydefect 0.10.1 for the correction", "known_error": "This sort of defect wasn't checked systematically, but donors' levels deeper than 0.1 eV were 0.4 eV from measured ones on average, and anion vacancies' 0.6 eV; formation energies were 0.5 eV off for Schottky and Frenkel pairs, nearly all in halides, and a like calculation of neutral oxygen vacancies was 0.8 eV off; those tests had no larger supercell."}, "notes": ["Charges from +3 to −1 were calculated, in a supercell of 60 atoms whose images lie 10.1 Å apart. There, at one mean-value k-point, away from Γ, VASP relaxed 29 defect structures with PBEsol, and then, with r²SCAN+rVV10, the best at each charge that the defect held. A relaxation stops, often at its first step in the second functional, once it is predicted to gain under 4 meV more in the first or 8 meV in the second, and that gain is counted. One that runs out of steps may have up to 50 meV left. The size correction (after Kumagai and Oba) uses a static permittivity of 16 to 37 by axis.", "The remaining notes are on the crystal's structure and ground state.", "The gap in r²SCAN+rVV10 is typically 20 to 30% too narrow, by our tests."], "caution": "Some of these results are doubtful; see the notes after them.", "structure": {"cell": {"a": 9.325, "b": 3.824, "c": 13.277}, "sites": [["In", "4c", 0.1526, 0.25, 0.0438], ["Sb", "4c", 0.0268, 0.25, 0.6505], ["S", "4c", 0.001, 0.25, 0.8833], ["S", "4c", 0.1587, 0.25, 0.484], ["S", "4c", 0.3094, 0.25, 0.2082]], "relaxed_in": "r²SCAN+rVV10", "starting_structure": "a calculated one from the Materials Project"}, "values": {"host_band_gap_eV": 2.14, "stable_charges": [1, 0, -1], "transition_levels": [{"charges": "+1/0", "above_valence_band_eV": 1.4, "below_conduction_band_eV": 0.74}, {"charges": "0/-1", "above_valence_band_eV": 1.42, "below_conduction_band_eV": 0.72}], "formation_energy_with_fermi_level_at_valence_band_top_eV": {"+1": 0.12, "0": 1.52, "-1": 2.94}, "formation_energy_with_fermi_level_in_mid_gap_eV": 1.19, "growth_for_these_energies": {"favours_the_defect": "most", "chemical_potentials_from_elements_at_0_K_eV": {"S": 0.0, "In": -1.99}, "in_equilibrium_with": ["elemental S", "solid Sb₂S₃ from the Materials Project"]}, "opposite_growth": {"chemical_potentials_from_elements_at_0_K_eV": {"S": -0.57, "In": -1.08}, "in_equilibrium_with": ["elemental Sb", "solid In₂S₃ from the Materials Project"], "adds_to_formation_energy_eV": 1.48}, "unpaired_electrons": {"+1": 0, "0": 1, "-1": 0}, "capture_of_a_carrier": {"charge_before": 0, "captures": "hole", "zero_phonon_line_eV": 1.4, "relaxation_energy_eV": 0.77, "mean_phonon_energy_meV": 15, "huang_rhys_factor": 50.0, "classical_barrier_to_nonradiative_capture_eV": 0.13, "emission_peak_if_radiative_eV": 0.63, "emission_width_at_300_K_eV": 0.48}}, "ground_state": {"method": "r²SCAN+rVV10", "program": "our DFT code", "energy_above_hull_meV_per_atom": 0, "magnetic_order": "none"}, "notes_on_the_results": {"notes": ["Aligned by the mean electrostatic potential, HSE06's valence-band top lies 0.30 eV below r²SCAN+rVV10's, and its conduction-band bottom 0.21 eV above r²SCAN+rVV10's, whose gap is 1.62 eV with the supercell's settings. These values leave out spin–orbit coupling, which narrows the ground state's gap by 0.03 eV. Unless it is said below, a deep level stays put while those edges move, so its depth changes by that edge's shift.", "With r²SCAN+rVV10, VASP also relaxed the states that are stable or nearly so in a larger supercell, of 120 atoms whose images lie 14.8 Å apart, and corrected them likewise. That changed their energies by −0.07 eV at +1, −0.03 eV at 0, −0.02 eV at 0 with the electron trapped and +0.04 eV at −1. The results include those changes, while the structures, the relaxation that follows a capture and any other state's energy are the first cell's. Counting from the valence-band top, the first cell alone gave (+1/−1) at 1.35 eV.", "At a charge of +1, it has 4 S at 2.13 to 2.75 Å, where In had 6 S at 2.56 to 2.72 Å (of which 2 S are now 3.04 Å away), and lies 0.4 Å off the site. At a charge of 0, with one unpaired electron and 74% of the atoms' spin on two S, it has 2 S at 2.09 Å, where In had 6 S at 2.56 to 2.72 Å (of which 4 S are now 2.81 to 3.10 Å away), and lies 0.4 Å off the site. At a charge of −1, it has 2 S at 2.05 to 2.10 Å, where In had 6 S at 2.56 to 2.72 Å (of which 4 S are now 3.01 to 3.20 Å away), and lies 0.6 Å off the site.", "At a charge of 0 the defect can capture a hole from the valence-band top, which frees 1.40 eV. The atoms then move, by 5.9 amu^½ Å in mass-weighted distance, and give 0.77 eV to phonons, so the emission peaks at 0.63 eV. Of that relaxation, 0.11 eV is the correction for the cell's size, mostly for the ions' polarisation beyond it. The motion and its forces are only those within the cell. By the forces that set off that motion, the phonons' mean energy is 15 meV, and so the Huang–Rhys factor is 50. That makes the band 0.26 eV wide at half its height in the cold, and 0.48 eV at 300 K. The two states' parabolas cross 0.13 eV up, which is the classical barrier to capture without light. Any error in HSE06's gap passes into these energies. Stiff modes rule the phonons' mean energy, so the Huang–Rhys factor is a lower bound. In our tests in GaN, this method's emission peaks were 0.15 to 0.9 eV too low.", "The charge 0 is stable by only 0.01 eV, which is within this method's error, so it may not be stable at all. Only the nearest neighbours are listed, so longer bonds may be left out.", "The remaining notes are on the crystal's structure and ground state.", "Learned potentials relaxed some other structures of this formula and put them higher, and DFT didn't calculate them, so one may still be lower."]}, "run_times": {"this_property": ["Our DFT code, r²SCAN single point, 2 runs (20 atoms): 11 s (20 k-points) and 27 s (84 k-points) on 4 vCPUs (AMD EPYC).", "Our DFT code, r²SCAN single point with band energies, 2 runs (20 atoms, 20 k-points): 8 s (bands at 24 k-points) and 14 s (bands at 67 k-points) on 16 vCPUs (AMD EPYC).", "Our DFT code, r²SCAN single point with band energies (20 atoms, 48 k-points, bands at 4 k-points): 20 s on 4 vCPUs (AMD EPYC).", "Our DFT code, HSE06 single point with band energies (20 atoms, 24 k-points, bands at 7 k-points): 4.7 min on 16 vCPUs (AMD EPYC).", "Our DFT code, r²SCAN DFPT Γ-point phonons, permittivity and Born charges with their ground state (20 atoms, 36 k-points, further k-points of its own for the field's response): 95 s on 16 vCPUs (AMD EPYC).", "pydefect, finite-size charge corrections, 39 runs: 2 to 5 s each on 4 vCPUs (AMD EPYC), summing to 1.9 min.", "Its runs, timed or not, include those on the perfect crystal, and any on an element, but not those behind its hull of competing phases."]}}